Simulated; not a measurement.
{"film": "amorphous SiO₂", "guest": "Cd", "charge": "0", "method": "Plane-wave PAW DFT in our DFT code, at Γ, in fixed periodic cells with one added atom of the guest. Many starts were proposed by a learned potential, and r²SCAN found every structure here, with a cutoff of 330 eV, coarse grids and a held total spin. Energies are single points at those structures, with a free spin and the program's search for lower electronic states, in r²SCAN, r²SCAN+rVV10 and PBEsol at 570 eV, and in HSE06 and DD-PBE0 at 510 eV. (The cutoffs are smooth, and the program's warnings quote their upper ends, 10% higher.) Another method may prefer another site, spin or path than r²SCAN's. DD-PBE0 is PBE0 with 1/ε∞ of exact exchange, here 0.47. A full shell with a wide gap was tested for a magnetic state only in r²SCAN. There is no spin–orbit coupling, and no thermal or zero-point term. A cell's highest filled and lowest empty Kohn–Sham levels are given where they lie at the guest, shifted for its images, which can put them outside the gap.", "cells": "The film is modelled by 6 periodic cells, with no surface, which were chosen from 12 for a low energy, a wide gap and few dangling bonds. First the learned potential PET-MAD-S 1.6 quenched them from the melt at a median rate of about 80 K/ps, with springs to keep hot anions from pairing. r²SCAN, in an earlier build of our DFT code, then aged each by keeping whichever of over 100 local disturbances lowered it, and r²SCAN+rVV10 relaxed it to zero stress. This record uses 4 of them.", "check_against_measurements": "This film and charge haven't been checked. In the method's main check, which it missed, singly charged ions' barriers in SiO₂ and As₂Se₃ were about a quarter too low. Six looser comparisons were from 56% too low to 31% too high, and four disputed or doubtful measurements were missed by factors of 2 to 9.", "known_errors": "Cells' barriers scatter by a median 21% of their mean. A missed chain leaves a barrier too high, and a missed site too low. Searched twice as hard from another seed, 11 barriers under 2.8 eV moved by a mean of 7% (37% at worst). Higher ones are usually too high: 11 moved by a mean of 12% (39% at worst), mostly downwards. The RPA, at r²SCAN's structures, differed from 113 full shells' barriers by a mean of 4%, and VASP's r²SCAN from 14 barriers by 1%. In cells four times as large, 9 barriers at charge +1 moved by a mean of 1.4%, and 3 other saddles weren't found again. Real films have rarer and deeper traps, and other defects, than a few small cells do.", "film_alone": {"atoms_in_a_cell": {"O": 72, "Si": 36}, "density_g_per_cm3": 2.24, "r²SCAN_permittivity_at_Γ_as_a_median_of_three_cells": {"static": 3.82, "optical": 2.14}, "gap_at_Γ_eV": {"r²SCAN": 6.39, "r²SCAN+rVV10": 6.27, "PBEsol": 5.66, "HSE06": 7.5, "DD-PBE0": 10.58}}, "definitions": "A cell's barrier is the highest top on the lowest chain of hops found that takes the guest from its lowest site to a site at least 10 Å away, and counts from the lowest site. The search, in r²SCAN, pulled the guest from the low sites in many directions, ran elastic bands between some of them, converged the saddles that mattered, and relaxed to both sides of each. The other methods were run only at the first site and r²SCAN's one or two highest tops, so they can miss their own highest. It's that atom's own barrier, with no field and no other defect. The charge is the whole cell's, and the barrier has no correction for its images. The film's strain energy is that of its atoms as they stand, with the guest taken away, over the untouched film. Its lasting change compares the last site with the first, each emptied and relaxed. Two of the film's atoms count as bonded up to 0.33 Å over their covalent radii's sum, unless both are Si, Ge, B or P and they share two or more N, O or C neighbours. A bond is listed as broken or made only if their distance also changes by over 0.5 Å, and a metal's contacts with metals, Si or Ge aren't listed.", "this_charge's_mean_energy_over_the_stablest_at_mid-gap_eV": {"r²SCAN": 0.0, "HSE06": 0.0}, "mean_barrier_eV": {"r²SCAN": 1.41, "r²SCAN+rVV10": 1.35, "PBEsol": 1.2, "HSE06": 1.58, "DD-PBE0": 1.58}, "methods_spread_percent_of_r²SCAN's": 27, "methods_agree_on_the_cells'_order": true, "rates": {"about": "log₁₀ of the rate a second of such a move, from each method's mean barrier, with an assumed prefactor of 10¹³ a second, no field, and the film and the charge unchanged. An error of 0.2 eV is 1.5 powers of ten at 400 °C.", "100 °C": {"r²SCAN": -6.0, "r²SCAN+rVV10": -5.2, "PBEsol": -3.2, "HSE06": -8.3, "DD-PBE0": -8.3, "r²SCAN's_slowest_and_fastest_cells": [-11.4, 4.3]}, "400 °C": {"r²SCAN": 2.4, "r²SCAN+rVV10": 2.9, "PBEsol": 4.0, "HSE06": 1.2, "DD-PBE0": 1.2, "r²SCAN's_slowest_and_fastest_cells": [-0.5, 8.2]}}, "by_cell": {"cell 1": {"search": "164 pulls and 6 bands met 15 sites and 7 converged saddles, in 4,377 force calls, of which the last 3,791 gained little or nothing.", "barrier_eV": {"r²SCAN": 1.6, "r²SCAN+rVV10": 1.54, "PBEsol": 1.31, "HSE06": 1.78, "DD-PBE0": 1.85}, "r²SCAN": {"lowest_site": {"film's_bonds_changed": "none", "neighbours_Å": "none (the nearest is O at 3.07)", "guest's_Bader_charge_e": 0.12, "cell's_moment_μB": 0, "highest_filled_level": {"over_the_film's_valence_edge_eV": 3.12, "share_on_the_guest": 0.76}, "film's_strain_energy_eV": 0.02, "atoms_within_3.6_Å_of_the_guest_xyz": "O 2.21 2.09 -0.47; O -2.79 -0.56 -1.33; O 2.09 1.59 2.04; O 0.18 -2.75 2.03"}, "highest_top": {"distance_from_the_lowest_site_Å": 8.4, "film's_bonds_changed_since_then": "none", "neighbours_Å": "O 2.65, O 2.68", "guest's_Bader_charge_e": 0.17, "cell's_moment_μB": 0, "highest_filled_level": {"over_the_film's_valence_edge_eV": 3.53, "share_on_the_guest": 0.61}, "film's_strain_energy_eV": 0.66, "atoms_within_3.6_Å_of_the_guest_xyz": "O -0.85 -0.13 -2.51; O 0.32 2.17 -1.54; O 0.23 -1.80 2.22; O 0.12 -3.02 -0.21; Si -0.60 -2.73 1.20; Si -0.60 1.46 -2.67; O 0.76 2.84 1.00; O 1.23 0.83 2.73; O -2.09 -2.10 0.99; Si 1.39 -0.77 2.72; Si 0.39 2.17 2.41; O -1.19 1.72 2.58; O 2.68 -1.03 1.79; Si 0.23 3.36 -0.44; O 2.37 -2.37 -1.30"}, "hops": [{"top_eV": 0.73, "neighbours_at_the_top_Å": "none (the nearest is O at 2.71)", "next_site_eV": 0.39, "neighbours_there_Å": "none (the nearest is O at 2.82)", "guest_moves_Å": 5.8, "film's_largest_move_Å": 0.2}, {"top_eV": 1.6, "neighbours_at_the_top_Å": "O 2.65, O 2.68", "next_site_eV": 0.61, "neighbours_there_Å": "none (the nearest is O at 2.85)", "guest_moves_Å": 5.0, "film's_largest_move_Å": 0.6}], "film's_bonds_changed_at_the_end": "none", "lasting_change_in_the_film_eV": 0.0}}, "cell 2": {"search": "134 pulls and 5 bands met 12 sites and 7 converged saddles, in 2,816 force calls, until nothing was left to try.", "barrier_eV": {"r²SCAN": 1.81, "r²SCAN+rVV10": 1.75, "PBEsol": 1.57, "HSE06": 2.0, "DD-PBE0": 1.94}, "r²SCAN": {"lowest_site": {"film's_bonds_changed": "none", "neighbours_Å": "none (the nearest is O at 3.57)", "guest's_Bader_charge_e": 0.1, "cell's_moment_μB": 0, "highest_filled_level": {"over_the_film's_valence_edge_eV": 2.65, "share_on_the_guest": 0.82}, "film's_strain_energy_eV": 0.0, "atoms_within_3.6_Å_of_the_guest_xyz": "O -1.35 3.29 -0.28"}, "highest_top": {"distance_from_the_lowest_site_Å": 3.9, "film's_bonds_changed_since_then": "none", "neighbours_Å": "O 2.58, O 2.62, O 2.64", "guest's_Bader_charge_e": 0.17, "cell's_moment_μB": 0, "highest_filled_level": {"over_the_film's_valence_edge_eV": 3.7, "share_on_the_guest": 0.62}, "film's_strain_energy_eV": 0.68, "atoms_within_3.6_Å_of_the_guest_xyz": "O 0.81 -2.45 0.18; O 2.57 -0.52 0.10; O -2.50 0.86 0.09; Si -1.80 2.30 -0.16; O -0.80 2.79 1.00; O -1.03 2.44 -1.59; Si 2.40 -2.13 -0.05; O 2.55 2.09 -0.79; Si 3.28 0.92 0.08; O -1.63 -2.98 -0.90; Si -0.35 -3.54 -0.10"}, "hops": [{"top_eV": 1.81, "neighbours_at_the_top_Å": "O 2.58, O 2.62, O 2.64", "next_site_eV": 0.59, "neighbours_there_Å": "none (the nearest is O at 2.78)", "guest_moves_Å": 6.3, "film's_largest_move_Å": 0.5}, {"top_eV": 0.86, "neighbours_at_the_top_Å": "O 2.69", "next_site_eV": 0.0, "neighbours_there_Å": "none (the nearest is O at 3.57)", "guest_moves_Å": 5.3, "film's_largest_move_Å": 0.5}], "film's_bonds_changed_at_the_end": "none", "lasting_change_in_the_film_eV": 0.0}}, "cell 3": {"search": "43 pulls and 0 bands met 14 sites and 6 converged saddles, in 1,668 force calls, until nothing was left to try.", "barrier_eV": {"r²SCAN": 1.57, "r²SCAN+rVV10": 1.54, "PBEsol": 1.33, "HSE06": 1.69, "DD-PBE0": 1.73}, "r²SCAN": {"lowest_site": {"film's_bonds_changed": "none", "neighbours_Å": "none (the nearest is O at 3.27)", "guest's_Bader_charge_e": 0.12, "cell's_moment_μB": 0, "highest_filled_level": {"over_the_film's_valence_edge_eV": 2.94, "share_on_the_guest": 0.77}, "film's_strain_energy_eV": 0.01, "atoms_within_3.6_Å_of_the_guest_xyz": "O -1.37 1.00 -2.80; O 2.41 2.00 -0.99; O 1.14 -0.53 3.14; O -1.95 -0.20 2.78"}, "highest_top": {"distance_from_the_lowest_site_Å": 2.8, "film's_bonds_changed_since_then": "none", "neighbours_Å": "O 2.58", "guest's_Bader_charge_e": 0.16, "cell's_moment_μB": 0, "highest_filled_level": {"over_the_film's_valence_edge_eV": 3.69, "share_on_the_guest": 0.64}, "film's_strain_energy_eV": 0.58, "atoms_within_3.6_Å_of_the_guest_xyz": "O -1.19 0.60 2.20; O 0.31 -2.02 -1.79; O 1.68 0.55 -2.15; O -0.54 2.71 0.80; Si 1.04 -0.85 -2.65; O -0.75 -2.12 2.16; Si -0.81 -0.76 3.01; Si -0.90 2.20 2.26; O 0.65 2.91 -1.45; O 0.75 -3.41 0.30"}, "hops": [{"top_eV": 1.57, "neighbours_at_the_top_Å": "O 2.58", "next_site_eV": 0.13, "neighbours_there_Å": "none (the nearest is O at 3.06)", "guest_moves_Å": 6.0, "film's_largest_move_Å": 0.1}, {"top_eV": 1.35, "neighbours_at_the_top_Å": "O 2.61", "next_site_eV": 0.29, "neighbours_there_Å": "none (the nearest is O at 2.96)", "guest_moves_Å": 11.3, "film's_largest_move_Å": 0.2, "lesser_sites_passed": 2}], "film's_bonds_changed_at_the_end": "none", "lasting_change_in_the_film_eV": 0.0}}, "cell 4": {"search": "76 pulls and 1 bands met 8 sites and 3 converged saddles, in 2,191 force calls, until nothing was left to try.", "barrier_eV": {"r²SCAN": 0.64, "r²SCAN+rVV10": 0.58, "PBEsol": 0.58, "HSE06": 0.83, "DD-PBE0": 0.79}, "r²SCAN": {"lowest_site": {"film's_bonds_changed": "none", "neighbours_Å": "none (the nearest is O at 3.67)", "guest's_Bader_charge_e": 0.08, "cell's_moment_μB": 0, "highest_filled_level": {"over_the_film's_valence_edge_eV": 2.74, "share_on_the_guest": 0.85}, "film's_strain_energy_eV": 0.0, "atoms_within_3.6_Å_of_the_guest_xyz": ""}, "highest_top": {"distance_from_the_lowest_site_Å": 9.3, "film's_bonds_changed_since_then": "none", "neighbours_Å": "none (the nearest is O at 2.79)", "guest's_Bader_charge_e": 0.14, "cell's_moment_μB": 0, "highest_filled_level": {"over_the_film's_valence_edge_eV": 3.35, "share_on_the_guest": 0.71}, "film's_strain_energy_eV": 0.15, "atoms_within_3.6_Å_of_the_guest_xyz": "O 1.97 -1.03 -1.68; O -2.45 0.17 1.49; O -1.45 2.54 0.90; O 2.93 0.85 0.23; O -2.37 -2.26 0.63; Si 3.19 -0.22 -0.98; Si -2.81 1.65 0.99; Si -2.58 -1.37 1.95; O -2.33 -1.74 -2.02"}, "hops": [{"top_eV": 0.38, "neighbours_at_the_top_Å": "none (the nearest is O at 2.74)", "next_site_eV": 0.19, "neighbours_there_Å": "none (the nearest is O at 3.00)", "guest_moves_Å": 6.4, "film's_largest_move_Å": 0.2, "lesser_sites_passed": 1}, {"top_eV": 0.64, "neighbours_at_the_top_Å": "none (the nearest is O at 2.79)", "next_site_eV": 0.0, "neighbours_there_Å": "none (the nearest is O at 3.67)", "guest_moves_Å": 8.8, "film's_largest_move_Å": 0.2}], "film's_bonds_changed_at_the_end": "none", "lasting_change_in_the_film_eV": 0.0}}}, "run_times": ["further relaxations at one charge, in r²SCAN at the searches' cutoff, in our DFT code, 4 runs (109 atoms): 355 to 1,484 s each on 8 vCPUs (AMD EPYC, Intel Xeon).", "a stretch of the search for hops, in r²SCAN at the searches' cutoff, in our DFT code, 3 runs (109 atoms): 2,433 to 5,291 s each on 16 vCPUs (AMD EPYC, Intel Xeon).", "single points in r²SCAN, with the search for lower states, in our DFT code, 8 runs (108 to 109 atoms): 110 to 384 s each on 8 vCPUs (AMD EPYC, Intel Xeon).", "single points in r²SCAN, then r²SCAN+rVV10, then PBEsol, with the search for lower states, in our DFT code, 8 runs (109 atoms): 57 to 196 s each on 8 vCPUs (AMD EPYC, Intel Xeon).", "single points in HSE06, then DD-PBE0, with the search for lower states, in our DFT code, 8 runs (109 atoms): 116 to 400 s each on 16 vCPUs (AMD EPYC, Intel Xeon).", "relaxations of the film with the guest taken out, in r²SCAN at the searches' cutoff, in our DFT code, 4 runs (108 atoms): 36 to 97 s each on 4 vCPUs (AMD EPYC, Intel Xeon).", "a stretch of the search for hops, in r²SCAN at the searches' cutoff, in our DFT code (109 atoms): 2,186 s on 8 vCPUs (AMD EPYC)."]}